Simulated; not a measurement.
{"material": "ScAs on β-Ga₂O₃(001)", "family": "contacts to zinc oxide and gallium oxide", "design": {"semiconductor": "beta-Ga2O3", "face": "(001)", "contact": "ScAs"}, "name": "ScAs on β-Ga₂O₃(001)", "semiconductor": "beta-Ga2O3", "semiconductor_face": "(001)", "contact": "ScAs", "contact_structure": "rock salt", "contact_space_group": "Fm-3m", "spin": "none, so any magnetic order is left out", "terminating_element": null, "segregated_element": null, "method": "Periodic cells of alternating semiconductor and contact, each with two interfaces and its own orientation of the contact, which takes the strain. The learned potential PET-MAD chose each cell's endings and arrangement. The DFT code then relaxed all but the semiconductor's middle in r²SCAN (PAW, 480 eV). A barrier joins r²SCAN's Fermi level to the bulk's HSE06 band edges through the electrostatic potential in that middle. It and the interface energy are means of the cell's two interfaces. The interface energy is against the bulk semiconductor and the strained contact, whose strain energy is the learned potential's, at the chemical potentials given, which are in the middle of any range that is left free, and against the pure element for any added atoms. That with no reservoir has each cell at the potentials that favour it least, of those that the two crystals allow. A relaxation has settled once its forces are under 0.12 eV/Å and the next step promises under 0.03 eV, or once they are under 0.35 eV/Å and two steps have gained under 0.03 eV.", "check_against_measurements": {"summary": "This method failed its comparison with measurements on such contacts. Against published electron barriers of 28 contacts on ZnO and β-Ga₂O₃, it was 0.57 eV off (root mean square), and 0.28 eV too low on average. The difference between two contacts was 0.75 eV off, which is worse than the 0.25 eV of predicting none, as it makes barriers vary with the metal far more than measured ones do. Compounds and interface energies are unchecked. That comparison came before the search was made to favour stoichiometric faces, and a rerun of most of its cases was still worse than predicting none. The calculated gaps of ZnO and β-Ga₂O₃ are only 2.50 and 4.19 eV, against a measured 3.35 (as quoted in Allen's thesis, University of Canterbury, 2008) and 4.88 (as quoted by Mock et al., Physical Review B 96, 245205, 2017), so hole barriers are probably too low. So these values are this method's, and aren't known to be a real contact's.", "properties": {}}, "notes": ["arsenic's chemical potential is against its layers as r²SCAN relaxed them, which lie much further apart than in grey arsenic", "every interface is clean and at 0 K; the search lets the outer 3 to 4 Å of each crystal mix, which for a reactive metal can take up most or all of the contact, as that may be only 11 Å thick", "the search is short and can miss the lowest arrangement, and the barriers have no image lowering or band bending", "the k-mesh is shifted to leave out the zone's centre, so states at a band's very edge aren't sampled; a negative barrier means that the Fermi level lies in the band, and its size is rough", "in choosing the cells, any more or less O than a stoichiometric face has was priced at whichever end of the semiconductor's range of chemical potentials favours it least"], "caution": "Some of these results are doubtful; see the notes after them.", "electron_barrier_eV": 0.09, "hole_barrier_eV": 4.1, "hse06_band_gap_eV": 4.19, "interface_energy_J_per_m2": -1.41, "interface_energy_with_no_reservoir_J_per_m2": 0.86, "values_are": "means over the cells", "cells_without_a_result": 0, "barrier_standard_error_eV": 0.19, "barrier_standard_error_is": "from the 0.27 eV by which such a contact's cells usually scatter", "chemical_potentials_against_the_elements_eV": {"Ga": -2.61, "O": -1.74, "Sc": -1.61, "As": -1.61}, "cells": [{"contact_face": "(311)", "contact_strains_percent": [6.2, -5.9], "area_angstrom2": 74.5, "formula": "As21Ga64O103Sc26", "electron_barrier_eV": 0.23, "hole_barrier_eV": 3.95, "interface_energy_J_per_m2": -1.56, "rough_electron_barriers_at_the_semiconductors_upper_and_lower_faces_from_the_field_in_its_middle_eV": [0.46, 0.0], "k_mesh": [4, 2, 1], "largest_force_eV_per_angstrom": 0.045, "relaxation_settled": true, "thickest_mixed_layer_angstrom": 0.9, "contact_atoms": 47, "contact_atoms_over_3.6_angstrom_from_the_semiconductors": 23, "structure_from_the_learned_potential": {"lattice_angstrom": [[-1.519, 6.128, 0.0], [-12.153, 0.0, 0.0], [-4.917, -0.599, 36.878]], "species": ["As", "As", "As", "Sc", "Sc", "As", "As", "As", "Sc", "Sc", "Sc", "O", "Sc", "O", "O", "O", "Sc", "O", "O", "O", "O", "Ga", "Ga", "Ga", "O", "O", "Ga", "O", "O", "Ga", "Ga", "Ga", "Ga", "O", "O", "O", "O", "O", "O", "O", "O", "Ga", "Ga", "Ga", "Ga", "O", "O", "O", "O", "Ga", "Ga", "Ga", "Ga", "O", "O", "O", "O", "O", "O", "O", "O", "Ga", "Ga", "Ga", "Ga", "O", "O", "O", "O", "Ga", "Ga", "Ga", "Ga", "O", "O", "O", "O", "O", "O", "O", "O", "Ga", "Ga", "Ga", "Ga", "O", "O", "O", "O", "Ga", "Ga", "Ga", "Ga", "O", "O", "O", "O", "O", "O", "O", "O", "Ga", "Ga", "Ga", "Ga", "O", "O", "O", "O", "Ga", "Ga", "Ga", "Ga", "O", "O", "O", "O", "O", "O", "O", "O", "Ga", "Ga", "Ga", "Ga", "O", "O", "O", "O", "Ga", "Ga", "Ga", "Ga", "O", "O", "O", "O", "O", "O", "O", "O", "Ga", "Ga", "Ga", "Ga", "O", "O", "O", "O", "Ga", "Ga", "Ga", "Ga", "O", "O", "O", "O", "O", "O", "O", "O", "Ga", "Ga", "Ga", "Ga", "Ga", "O", "O", "O", "O", "Ga", "Ga", "O", "O", "O", "O", "Sc", "Ga", "O", "O", "Sc", "O", "Sc", "Sc", "As", "As", "As", "Sc", "Sc", "Sc", "As", "As", "As", "Sc", "Sc", "Sc", "As", "As", "As", "Sc", "Sc", "Sc", "As", "As", "As", "Sc", "Sc", "Sc", "As", "As", "As", "Sc", "Sc", "Sc"], "cartesian_positions_angstrom": [[-11.928, 4.334, -15.274], [-7.81, 4.361, -15.147], [-3.798, 4.388, -15.119], [-9.936, 2.69, -14.798], [-2.004, 2.668, -14.174], [-12.037, 1.072, -13.636], [-4.041, 1.078, -13.477], [-8.227, 1.068, -13.561], [-5.947, 3.253, -13.318], [-12.02, 4.982, -12.661], [-3.388, 5.469, -12.531], [-1.617, 3.992, -12.167], [-7.658, 5.936, -12.095], [-10.638, 3.763, -11.875], [-7.397, 3.955, -11.945], [-4.634, 4.007, -11.933], [-10.153, 1.757, -11.92], [-10.496, 0.062, -10.831], [-1.56, 0.074, -10.726], [-4.74, 0.08, -10.618], [-7.504, 0.051, -10.589], [-1.539, 3.306, -10.383], [-4.572, 3.356, -10.206], [-7.569, 3.437, -10.181], [-12.114, 2.303, -10.12], [-9.152, 2.377, -10.073], [-10.695, 3.502, -10.018], [-3.049, 2.335, -10.027], [-6.099, 2.373, -9.933], [-3.123, 0.418, -9.63], [-12.186, 0.386, -9.576], [-9.031, 0.438, -9.473], [-6.083, 0.502, -9.332], [-1.448, 4.628, -9.012], [-4.571, 4.677, -8.873], [-7.632, 4.635, -8.757], [-10.627, 4.732, -8.747], [-10.637, 0.624, -8.207], [-1.491, 0.591, -8.166], [-4.544, 0.624, -8.082], [-7.611, 0.65, -8.058], [-3.06, 4.844, -7.463], [-6.066, 4.836, -7.418], [-12.174, 4.839, -7.415], [-9.099, 4.841, -7.344], [-12.147, 2.913, -7.228], [-9.141, 2.916, -7.175], [-3.022, 2.932, -7.198], [-6.064, 2.93, -7.134], [-1.515, 1.926, -6.841], [-10.649, 1.916, -6.818], [-4.534, 1.966, -6.78], [-7.599, 1.998, -6.76], [-1.528, 5.183, -6.31], [-10.653, 5.212, -6.266], [-7.584, 5.21, -6.256], [-4.548, 5.189, -6.283], [-10.639, 1.475, -5.056], [-7.6, 1.48, -5.029], [-4.552, 1.481, -5.034], [-1.515, 1.494, -5.066], [-1.519, 4.751, -4.484], [-10.634, 4.751, -4.484], [-7.596, 4.751, -4.484], [-4.557, 4.751, -4.484], [-12.153, 3.757, -4.196], [-9.115, 3.757, -4.196], [-6.076, 3.757, -4.196], [-3.038, 3.757, -4.196], [-12.153, 1.848, -3.866], [-9.115, 1.848, -3.866], [-6.076, 1.848, -3.866], [-3.038, 1.848, -3.866], [-1.519, 6.085, -3.178], [-10.634, 6.085, -3.178], [-7.596, 6.085, -3.178], [-4.557, 6.085, -3.178], [-10.634, 2.013, -2.462], [-7.596, 2.013, -2.462], [-4.557, 2.013, -2.462], [-1.519, 2.013, -2.462], [-10.634, 0.123, -1.775], [-7.596, 0.123, -1.775], [-4.557, 0.123, -1.775], [-1.519, 0.123, -1.775], [-12.153, 4.341, -1.445], [-9.115, 4.341, -1.445], [-6.076, 4.341, -1.445], [-3.038, 4.341, -1.445], [-10.634, 3.348, -1.156], [-7.596, 3.348, -1.156], [-4.557, 3.348, -1.156], [-1.519, 3.348, -1.156], [-12.153, 0.476, -0.616], [-9.115, 0.476, -0.616], [-6.076, 0.476, -0.616], [-3.038, 0.476, -0.616], [-10.634, 2.88, 0.616], [-7.596, 2.88, 0.616], [-4.557, 2.88, 0.616], [-1.519, 2.88, 0.616], [-12.153, 0.008, 1.156], [-9.115, 0.008, 1.156], [-6.076, 0.008, 1.156], [-3.038, 0.008, 1.156], [-12.153, 5.143, 1.445], [-9.115, 5.143, 1.445], [-6.076, 5.143, 1.445], [-3.038, 5.143, 1.445], [-12.153, 3.233, 1.775], [-9.115, 3.233, 1.775], [-6.076, 3.233, 1.775], [-3.038, 3.233, 1.775], [-12.153, 1.343, 2.462], [-9.115, 1.343, 2.462], [-6.076, 1.343, 2.462], [-3.038, 1.343, 2.462], [-10.634, 3.399, 3.178], [-7.596, 3.399, 3.178], [-4.557, 3.399, 3.178], [-1.519, 3.399, 3.178], [-10.634, 1.509, 3.866], [-7.596, 1.509, 3.866], [-4.557, 1.509, 3.866], [-1.519, 1.509, 3.866], [-12.153, 5.727, 4.196], [-9.115, 5.727, 4.196], [-6.076, 5.727, 4.196], [-3.038, 5.727, 4.196], [-10.634, 4.734, 4.484], [-7.596, 4.734, 4.484], [-4.557, 4.734, 4.484], [-1.519, 4.734, 4.484], [-12.147, 1.875, 5.052], [-9.117, 1.878, 5.052], [-6.084, 1.868, 5.032], [-3.036, 1.863, 5.04], [-10.639, 4.34, 6.317], [-7.593, 4.306, 6.288], [-4.59, 4.222, 6.223], [-1.476, 4.263, 6.265], [-3.028, 1.32, 6.778], [-6.093, 1.394, 6.779], [-9.119, 1.436, 6.819], [-12.157, 1.446, 6.828], [-1.487, 0.402, 7.134], [-4.579, 0.428, 7.158], [-7.613, 0.448, 7.192], [-10.641, 0.477, 7.216], [-3.044, 4.574, 7.276], [-9.09, 4.674, 7.44], [-12.166, 4.708, 7.478], [-6.073, 4.659, 7.451], [-3.027, 2.644, 8.087], [-6.11, 2.709, 8.108], [-9.1, 2.781, 8.139], [-12.15, 2.783, 8.168], [-4.479, 4.768, 8.663], [-7.555, 4.845, 8.882], [-1.688, 4.798, 8.853], [-10.688, 4.873, 8.947], [-4.58, 2.819, 9.344], [-1.584, 2.936, 9.439], [-10.554, 2.994, 9.485], [-7.53, 2.922, 9.6], [-3.207, 5.312, 9.933], [-10.544, 1.146, 10.117], [-7.538, 0.991, 10.096], [-1.56, 1.084, 10.155], [-4.512, 1.075, 10.162], [-7.495, 6.098, 10.294], [-10.614, 6.162, 10.332], [-5.96, 3.37, 10.613], [-3.2, 3.513, 10.621], [-9.062, 3.407, 10.673], [-12.278, 3.268, 10.749], [-12.047, 1.278, 11.36], [-3.197, 0.497, 11.435], [-7.42, 5.469, 12.088], [-10.714, 5.449, 12.135], [-4.813, 3.695, 12.157], [-1.812, 5.673, 12.302], [-12.477, 4.308, 12.49], [-8.861, 4.041, 12.504], [-2.845, 2.064, 13.302], [-7.012, 2.214, 13.369], [-10.945, 2.251, 13.534], [-5.291, 0.312, 13.885], [-9.003, 0.552, 14.061], [-0.937, 0.317, 14.174], [-4.694, 4.846, 14.825], [-8.748, 4.954, 15.116], [-12.71, 4.904, 15.131], [-2.827, 3.167, 15.781], [-6.803, 3.228, 15.832], [-10.82, 3.271, 15.944], [-0.877, 1.547, 16.651], [-4.93, 1.5, 16.596], [-8.952, 1.558, 16.714], [-4.548, 5.945, 17.371], [-8.575, 6.044, 17.585], [-12.636, 6.038, 17.552], [-2.647, 4.308, 18.307], [-6.694, 4.322, 18.343], [-10.727, 4.372, 18.427], [-4.801, 2.634, 19.109], [-8.885, 2.642, 19.257], [-0.682, 2.68, 19.14], [-2.867, 0.908, 19.827], [-6.951, 1.017, 20.087], [-11.008, 1.016, 20.044], [-6.609, 5.41, 20.848], [-10.679, 5.466, 20.976], [-2.409, 5.455, 20.839]]}, "structure_relaxed_in_r2scan": {"lattice_angstrom": [[-1.519, 6.128, 0.0], [-12.153, 0.0, 0.0], [-4.906, -0.593, 36.824]], "species": ["As", "As", "As", "Sc", "Sc", "As", "As", "As", "Sc", "Sc", "Sc", "O", "Sc", "O", "O", "O", "Sc", "O", "O", "O", "O", "Ga", "Ga", "Ga", "O", "O", "Ga", "O", "O", "Ga", "Ga", "Ga", "Ga", "O", "O", "O", "O", "O", "O", "O", "O", "Ga", "Ga", "Ga", "Ga", "O", "O", "O", "O", "Ga", "Ga", "Ga", "Ga", "O", "O", "O", "O", "O", "O", "O", "O", "Ga", "Ga", "Ga", "Ga", "O", "O", "O", "O", "Ga", "Ga", "Ga", "Ga", "O", "O", "O", "O", "O", "O", "O", "O", "Ga", "Ga", "Ga", "Ga", "O", "O", "O", "O", "Ga", "Ga", "Ga", "Ga", "O", "O", "O", "O", "O", "O", "O", "O", "Ga", "Ga", "Ga", "Ga", "O", "O", "O", "O", "Ga", "Ga", "Ga", "Ga", "O", "O", "O", "O", "O", "O", "O", "O", "Ga", "Ga", "Ga", "Ga", "O", "O", "O", "O", "Ga", "Ga", "Ga", "Ga", "O", "O", "O", "O", "O", "O", "O", "O", "Ga", "Ga", "Ga", "Ga", "O", "O", "O", "O", "Ga", "Ga", "Ga", "Ga", "O", "O", "O", "O", "O", "O", "O", "O", "Ga", "Ga", "Ga", "Ga", "Ga", "O", "O", "O", "O", "Ga", "Ga", "O", "O", "O", "O", "Sc", "Ga", "O", "O", "Sc", "O", "Sc", "Sc", "As", "As", "As", "Sc", "Sc", "Sc", "As", "As", "As", "Sc", "Sc", "Sc", "As", "As", "As", "Sc", "Sc", "Sc", "As", "As", "As", "Sc", "Sc", "Sc", "As", "As", "As", "Sc", "Sc", "Sc"], "cartesian_positions_angstrom": [[-11.923, 4.336, -15.264], [-7.806, 4.372, -15.113], [-3.8, 4.392, -15.089], [-9.941, 2.68, -14.828], [-1.973, 2.669, -14.222], [-12.015, 1.073, -13.62], [-4.015, 1.087, -13.431], [-8.254, 1.044, -13.535], [-5.922, 3.224, -13.34], [-12.001, 4.989, -12.657], [-3.394, 5.465, -12.54], [-1.602, 4.032, -12.123], [-7.662, 5.912, -12.129], [-10.641, 3.784, -11.803], [-7.382, 3.943, -11.919], [-4.636, 4.011, -11.911], [-10.156, 1.779, -11.922], [-10.513, 0.098, -10.782], [-1.566, 0.072, -10.702], [-4.744, 0.096, -10.6], [-7.494, 0.055, -10.566], [-1.55, 3.323, -10.372], [-4.582, 3.36, -10.202], [-7.574, 3.438, -10.173], [-12.14, 2.321, -10.049], [-9.151, 2.372, -10.03], [-10.693, 3.482, -9.978], [-3.054, 2.352, -9.98], [-6.102, 2.391, -9.853], [-3.128, 0.427, -9.657], [-12.187, 0.396, -9.589], [-9.029, 0.433, -9.491], [-6.085, 0.51, -9.34], [-1.467, 4.642, -8.962], [-4.574, 4.683, -8.847], [-7.632, 4.633, -8.728], [-10.631, 4.735, -8.721], [-10.634, 0.628, -8.168], [-1.485, 0.601, -8.139], [-4.555, 0.628, -8.057], [-7.614, 0.65, -8.035], [-3.056, 4.86, -7.478], [-6.063, 4.85, -7.427], [-12.18, 4.863, -7.417], [-9.099, 4.861, -7.348], [-12.146, 2.937, -7.164], [-9.142, 2.936, -7.118], [-3.023, 2.949, -7.142], [-6.065, 2.951, -7.067], [-1.514, 1.937, -6.843], [-10.649, 1.924, -6.813], [-4.536, 1.974, -6.781], [-7.6, 2.005, -6.764], [-1.53, 5.191, -6.287], [-10.652, 5.224, -6.245], [-7.585, 5.222, -6.238], [-4.545, 5.198, -6.266], [-10.638, 1.49, -5.034], [-7.6, 1.497, -5.013], [-4.552, 1.497, -5.016], [-1.515, 1.51, -5.046], [-1.519, 4.751, -4.484], [-10.634, 4.751, -4.484], [-7.596, 4.751, -4.484], [-4.557, 4.751, -4.484], [-12.153, 3.757, -4.196], [-9.115, 3.757, -4.196], [-6.076, 3.757, -4.196], [-3.038, 3.757, -4.196], [-12.153, 1.848, -3.866], [-9.115, 1.848, -3.866], [-6.076, 1.848, -3.866], [-3.038, 1.848, -3.866], [-1.519, 6.085, -3.178], [-10.634, 6.085, -3.178], [-7.596, 6.085, -3.178], [-4.557, 6.085, -3.178], [-10.634, 2.013, -2.462], [-7.596, 2.013, -2.462], [-4.557, 2.013, -2.462], [-1.519, 2.013, -2.462], [-10.634, 0.123, -1.775], [-7.596, 0.123, -1.775], [-4.557, 0.123, -1.775], [-1.519, 0.123, -1.775], [-12.153, 4.341, -1.445], [-9.115, 4.341, -1.445], [-6.076, 4.341, -1.445], [-3.038, 4.341, -1.445], [-10.634, 3.348, -1.156], [-7.596, 3.348, -1.156], [-4.557, 3.348, -1.156], [-1.519, 3.348, -1.156], [-12.153, 0.476, -0.616], [-9.115, 0.476, -0.616], [-6.076, 0.476, -0.616], [-3.038, 0.476, -0.616], [-10.634, 2.88, 0.616], [-7.596, 2.88, 0.616], [-4.557, 2.88, 0.616], [-1.519, 2.88, 0.616], [-12.153, 0.008, 1.156], [-9.115, 0.008, 1.156], [-6.076, 0.008, 1.156], [-3.038, 0.008, 1.156], [-12.153, 5.143, 1.445], [-9.115, 5.143, 1.445], [-6.076, 5.143, 1.445], [-3.038, 5.143, 1.445], [-12.153, 3.233, 1.775], [-9.115, 3.233, 1.775], [-6.076, 3.233, 1.775], [-3.038, 3.233, 1.775], [-12.153, 1.343, 2.462], [-9.115, 1.343, 2.462], [-6.076, 1.343, 2.462], [-3.038, 1.343, 2.462], [-10.634, 3.399, 3.178], [-7.596, 3.399, 3.178], [-4.557, 3.399, 3.178], [-1.519, 3.399, 3.178], [-10.634, 1.509, 3.866], [-7.596, 1.509, 3.866], [-4.557, 1.509, 3.866], [-1.519, 1.509, 3.866], [-12.153, 5.727, 4.196], [-9.115, 5.727, 4.196], [-6.076, 5.727, 4.196], [-3.038, 5.727, 4.196], [-10.634, 4.734, 4.484], [-7.596, 4.734, 4.484], [-4.557, 4.734, 4.484], [-1.519, 4.734, 4.484], [-12.148, 1.863, 5.03], [-9.117, 1.861, 5.032], [-6.084, 1.853, 5.011], [-3.038, 1.847, 5.016], [-10.638, 4.331, 6.294], [-7.594, 4.296, 6.27], [-4.585, 4.212, 6.206], [-1.48, 4.256, 6.25], [-3.03, 1.308, 6.772], [-6.095, 1.38, 6.774], [-9.125, 1.427, 6.82], [-12.161, 1.44, 6.826], [-1.488, 0.389, 7.071], [-4.58, 0.405, 7.101], [-7.617, 0.43, 7.137], [-10.648, 0.456, 7.163], [-3.043, 4.565, 7.295], [-9.09, 4.661, 7.449], [-12.165, 4.692, 7.479], [-6.072, 4.643, 7.456], [-3.031, 2.633, 8.055], [-6.107, 2.698, 8.08], [-9.104, 2.774, 8.114], [-12.154, 2.784, 8.135], [-4.48, 4.752, 8.643], [-7.55, 4.834, 8.85], [-1.71, 4.789, 8.838], [-10.68, 4.869, 8.907], [-4.58, 2.796, 9.331], [-1.586, 2.929, 9.437], [-10.549, 2.996, 9.493], [-7.528, 2.904, 9.604], [-3.244, 5.278, 9.991], [-10.524, 1.136, 10.056], [-7.526, 0.968, 10.05], [-1.563, 1.089, 10.107], [-4.505, 1.04, 10.102], [-7.488, 6.078, 10.287], [-10.605, 6.152, 10.315], [-5.952, 3.335, 10.583], [-3.197, 3.459, 10.586], [-9.05, 3.417, 10.642], [-12.249, 3.258, 10.701], [-12.032, 1.248, 11.302], [-3.179, 0.529, 11.386], [-7.375, 5.456, 12.066], [-10.712, 5.433, 12.096], [-4.843, 3.662, 12.176], [-1.791, 5.661, 12.242], [-12.449, 4.303, 12.47], [-8.843, 4.045, 12.506], [-2.88, 2.038, 13.253], [-7.029, 2.19, 13.329], [-10.943, 2.238, 13.483], [-5.275, 0.312, 13.894], [-9.021, 0.531, 14.076], [-0.899, 0.323, 14.129], [-4.688, 4.848, 14.768], [-8.75, 4.949, 15.09], [-12.695, 4.912, 15.096], [-2.794, 3.177, 15.753], [-6.804, 3.22, 15.786], [-10.821, 3.263, 15.916], [-0.872, 1.548, 16.613], [-4.924, 1.505, 16.55], [-8.948, 1.564, 16.689], [-4.552, 5.941, 17.324], [-8.575, 6.041, 17.55], [-12.619, 6.048, 17.526], [-2.64, 4.316, 18.248], [-6.687, 4.329, 18.3], [-10.722, 4.383, 18.399], [-4.806, 2.618, 19.05], [-8.886, 2.652, 19.211], [-0.683, 2.679, 19.099], [-2.868, 0.903, 19.768], [-6.946, 1.026, 20.042], [-11.002, 1.03, 20.014], [-6.61, 5.408, 20.794], [-10.675, 5.484, 20.948], [-2.418, 5.438, 20.783]]}}, {"contact_face": "(311)", "contact_strains_percent": [6.2, -5.9], "area_angstrom2": 74.5, "formula": "As19Ga64O104Sc24", "electron_barrier_eV": -0.06, "hole_barrier_eV": 4.24, "interface_energy_J_per_m2": -1.27, "rough_electron_barriers_at_the_semiconductors_upper_and_lower_faces_from_the_field_in_its_middle_eV": [0.18, -0.29], "k_mesh": [4, 2, 1], "largest_force_eV_per_angstrom": 0.108, "relaxation_settled": true, "thickest_mixed_layer_angstrom": 0.3, "contact_atoms": 43, "contact_atoms_over_3.6_angstrom_from_the_semiconductors": 22, "structure_from_the_learned_potential": {"lattice_angstrom": [[-1.519, 6.128, 0.0], [-12.153, 0.0, 0.0], [2.794, 2.682, 36.152]], "species": ["As", "As", "As", "Sc", "As", "As", "Sc", "Sc", "Sc", "Sc", "O", "Sc", "O", "O", "O", "O", "O", "O", "O", "O", "Ga", "O", "Ga", "Ga", "Ga", "O", "O", "Ga", "Ga", "Ga", "Ga", "O", "O", "O", "O", "O", "O", "O", "O", "Ga", "Ga", "Ga", "Ga", "O", "O", "O", "O", "Ga", "Ga", "Ga", "Ga", "O", "O", "O", "O", "O", "O", "O", "O", "Ga", "Ga", "Ga", "Ga", "O", "O", "O", "O", "Ga", "Ga", "Ga", "Ga", "O", "O", "O", "O", "O", "O", "O", "O", "Ga", "Ga", "Ga", "Ga", "O", "O", "O", "O", "Ga", "Ga", "Ga", "Ga", "O", "O", "O", "O", "O", "O", "O", "O", "Ga", "Ga", "Ga", "Ga", "O", "O", "O", "O", "Ga", "Ga", "Ga", "Ga", "O", "O", "O", "O", "O", "O", "O", "O", "Ga", "Ga", "Ga", "Ga", "O", "O", "O", "O", "Ga", "Ga", "Ga", "Ga", "O", "O", "O", "O", "O", "O", "O", "O", "Ga", "Ga", "Ga", "Ga", "O", "O", "O", "O", "Ga", "Ga", "Ga", "Ga", "O", "O", "O", "O", "O", "O", "O", "O", "Ga", "Ga", "Ga", "Ga", "O", "O", "Ga", "O", "O", "Ga", "Ga", "Ga", "O", "O", "O", "O", "O", "O", "O", "Sc", "Sc", "Sc", "O", "Sc", "As", "As", "Sc", "Sc", "As", "As", "As", "Sc", "Sc", "Sc", "As", "As", "As", "Sc", "Sc", "Sc", "As", "As", "As", "Sc", "Sc", "Sc", "As", "As", "As", "Sc", "Sc", "Sc"], "cartesian_positions_angstrom": [[-2.958, 5.601, -14.939], [-6.388, 3.59, -14.82], [-10.206, 1.464, -14.326], [-8.862, 3.747, -13.635], [-2.584, 1.219, -13.535], [-6.83, 0.201, -13.45], [-12.258, 2.557, -12.739], [-5.87, 2.378, -12.57], [-6.073, 5.413, -12.547], [-2.902, 5.12, -12.362], [-10.604, 3.978, -12.13], [-10.66, 6.073, -12.098], [-7.41, 3.675, -11.992], [-1.385, 3.89, -11.941], [-4.57, 3.963, -11.872], [-4.586, 0.086, -10.746], [-10.556, 0.119, -10.713], [-1.453, -0.01, -10.657], [-7.767, 0.072, -10.608], [-12.076, 2.328, -10.379], [-10.578, 3.482, -10.258], [-6.038, 2.293, -10.184], [-7.598, 3.345, -10.16], [-1.473, 3.341, -10.139], [-4.496, 3.342, -10.061], [-9.134, 2.382, -10.02], [-2.989, 2.317, -9.989], [-6.128, 0.38, -9.586], [-12.09, 0.396, -9.575], [-3.025, 0.419, -9.563], [-9.138, 0.502, -9.343], [-7.596, 4.661, -8.88], [-1.467, 4.643, -8.85], [-4.561, 4.68, -8.832], [-10.669, 4.643, -8.823], [-4.566, 0.622, -8.182], [-1.487, 0.616, -8.172], [-10.661, 0.636, -8.132], [-7.577, 0.626, -8.102], [-6.072, 4.868, -7.413], [-3.03, 4.857, -7.402], [-9.12, 4.824, -7.409], [-12.158, 4.804, -7.41], [-6.066, 2.93, -7.255], [-12.169, 2.887, -7.249], [-3.041, 2.926, -7.209], [-9.109, 2.907, -7.199], [-4.558, 1.939, -6.823], [-1.534, 1.924, -6.815], [-10.643, 1.964, -6.79], [-7.574, 1.97, -6.783], [-1.512, 5.191, -6.286], [-10.643, 5.178, -6.288], [-7.596, 5.176, -6.293], [-4.554, 5.214, -6.284], [-10.635, 1.483, -5.051], [-7.592, 1.482, -5.048], [-4.563, 1.488, -5.067], [-1.52, 1.484, -5.059], [-1.519, 4.751, -4.484], [-10.634, 4.751, -4.484], [-7.596, 4.751, -4.484], [-4.557, 4.751, -4.484], [-12.153, 3.757, -4.196], [-9.115, 3.757, -4.196], [-6.076, 3.757, -4.196], [-3.038, 3.757, -4.196], [-12.153, 1.848, -3.866], [-9.115, 1.848, -3.866], [-6.076, 1.848, -3.866], [-3.038, 1.848, -3.866], [-1.519, 6.085, -3.178], [-10.634, 6.085, -3.178], [-7.596, 6.085, -3.178], [-4.557, 6.085, -3.178], [-10.634, 2.013, -2.462], [-7.596, 2.013, -2.462], [-4.557, 2.013, -2.462], [-1.519, 2.013, -2.462], [-10.634, 0.123, -1.775], [-7.596, 0.123, -1.775], [-4.557, 0.123, -1.775], [-1.519, 0.123, -1.775], [-12.153, 4.341, -1.445], [-9.115, 4.341, -1.445], [-6.076, 4.341, -1.445], [-3.038, 4.341, -1.445], [-10.634, 3.348, -1.156], [-7.596, 3.348, -1.156], [-4.557, 3.348, -1.156], [-1.519, 3.348, -1.156], [-12.153, 0.476, -0.616], [-9.115, 0.476, -0.616], [-6.076, 0.476, -0.616], [-3.038, 0.476, -0.616], [-10.634, 2.88, 0.616], [-7.596, 2.88, 0.616], [-4.557, 2.88, 0.616], [-1.519, 2.88, 0.616], [-12.153, 0.008, 1.156], [-9.115, 0.008, 1.156], [-6.076, 0.008, 1.156], [-3.038, 0.008, 1.156], [-12.153, 5.143, 1.445], [-9.115, 5.143, 1.445], [-6.076, 5.143, 1.445], [-3.038, 5.143, 1.445], [-12.153, 3.233, 1.775], [-9.115, 3.233, 1.775], [-6.076, 3.233, 1.775], [-3.038, 3.233, 1.775], [-12.153, 1.343, 2.462], [-9.115, 1.343, 2.462], [-6.076, 1.343, 2.462], [-3.038, 1.343, 2.462], [-10.634, 3.399, 3.178], [-7.596, 3.399, 3.178], [-4.557, 3.399, 3.178], [-1.519, 3.399, 3.178], [-10.634, 1.509, 3.866], [-7.596, 1.509, 3.866], [-4.557, 1.509, 3.866], [-1.519, 1.509, 3.866], [-12.153, 5.727, 4.196], [-9.115, 5.727, 4.196], [-6.076, 5.727, 4.196], [-3.038, 5.727, 4.196], [-10.634, 4.734, 4.484], [-7.596, 4.734, 4.484], [-4.557, 4.734, 4.484], [-1.519, 4.734, 4.484], [-12.159, 1.865, 5.059], [-9.123, 1.862, 5.042], [-6.073, 1.89, 5.043], [-3.024, 1.884, 5.053], [-10.638, 4.33, 6.291], [-7.592, 4.286, 6.28], [-4.567, 4.255, 6.271], [-1.511, 4.328, 6.312], [-9.125, 1.351, 6.775], [-6.058, 1.4, 6.784], [-3.011, 1.432, 6.806], [-12.17, 1.403, 6.809], [-7.576, 0.432, 7.14], [-4.529, 0.441, 7.141], [-10.659, 0.441, 7.25], [-1.524, 0.416, 7.254], [-3.05, 4.608, 7.394], [-6.091, 4.656, 7.4], [-9.105, 4.666, 7.419], [-12.139, 4.652, 7.453], [-9.116, 2.73, 8.046], [-12.162, 2.743, 8.127], [-2.993, 2.752, 8.154], [-6.077, 2.712, 8.162], [-4.563, 4.766, 8.786], [-10.625, 4.818, 8.859], [-7.527, 4.792, 8.862], [-1.471, 4.816, 9.026], [-10.604, 2.93, 9.368], [-4.555, 2.888, 9.463], [-7.626, 2.802, 9.379], [-1.477, 2.977, 9.704], [-4.563, 1.02, 9.848], [-7.601, 0.937, 9.883], [-4.581, 6.142, 9.965], [-10.384, 0.975, 10.143], [-1.509, 1.03, 10.115], [-12.012, 0.098, 10.202], [-7.574, 6.151, 10.179], [-10.471, 5.877, 10.439], [-9.06, 3.332, 10.547], [-3.159, 3.2, 10.766], [-11.983, 2.968, 10.736], [-6.05, 3.29, 10.947], [-4.49, 5.662, 11.749], [-7.638, 5.827, 12.009], [-11.978, 0.246, 12.109], [-10.517, 2.109, 12.083], [-7.795, 3.749, 12.124], [-4.431, 3.753, 12.275], [-8.526, 1.842, 12.503], [-1.704, 0.909, 12.448], [-10.473, 4.773, 12.763], [-2.245, 3.091, 13.815], [-7.313, 0.69, 13.412], [-12.848, 5.271, 13.86], [-6.545, 3.331, 14.487], [-3.37, 5.551, 14.689], [-10.524, 1.466, 14.776], [-9.438, 3.769, 15.415], [-0.863, 1.803, 15.732], [-5.883, 5.658, 15.662], [-3.55, 1.967, 16.447], [-7.013, 0.028, 16.209], [-12.037, 4.225, 16.338], [-6.102, 2.388, 17.107], [-9.685, 0.469, 17.146], [-2.606, 4.447, 17.117], [-0.181, 0.744, 18.079], [-5.305, 4.812, 18.034], [-8.786, 2.89, 17.92], [-2.833, 1.111, 18.901], [-7.994, 5.283, 18.821], [-11.509, 3.239, 18.826], [-10.532, 5.673, 19.719], [-1.986, 3.507, 19.575], [-5.541, 1.419, 19.838], [-13.199, 5.814, 20.449], [-4.582, 3.888, 20.389], [-8.191, 2.006, 20.314]]}, "structure_relaxed_in_r2scan": {"lattice_angstrom": [[-1.519, 6.128, 0.0], [-12.153, 0.0, 0.0], [2.847, 2.597, 36.113]], "species": ["As", "As", "As", "Sc", "As", "As", "Sc", "Sc", "Sc", "Sc", "O", "Sc", "O", "O", "O", "O", "O", "O", "O", "O", "Ga", "O", "Ga", "Ga", "Ga", "O", "O", "Ga", "Ga", "Ga", "Ga", "O", "O", "O", "O", "O", "O", "O", "O", "Ga", "Ga", "Ga", "Ga", "O", "O", "O", "O", "Ga", "Ga", "Ga", "Ga", "O", "O", "O", "O", "O", "O", "O", "O", "Ga", "Ga", "Ga", "Ga", "O", "O", "O", "O", "Ga", "Ga", "Ga", "Ga", "O", "O", "O", "O", "O", "O", "O", "O", "Ga", "Ga", "Ga", "Ga", "O", "O", "O", "O", "Ga", "Ga", "Ga", "Ga", "O", "O", "O", "O", "O", "O", "O", "O", "Ga", "Ga", "Ga", "Ga", "O", "O", "O", "O", "Ga", "Ga", "Ga", "Ga", "O", "O", "O", "O", "O", "O", "O", "O", "Ga", "Ga", "Ga", "Ga", "O", "O", "O", "O", "Ga", "Ga", "Ga", "Ga", "O", "O", "O", "O", "O", "O", "O", "O", "Ga", "Ga", "Ga", "Ga", "O", "O", "O", "O", "Ga", "Ga", "Ga", "Ga", "O", "O", "O", "O", "O", "O", "O", "O", "Ga", "Ga", "Ga", "Ga", "O", "O", "Ga", "O", "O", "Ga", "Ga", "Ga", "O", "O", "O", "O", "O", "O", "O", "Sc", "Sc", "Sc", "O", "Sc", "As", "As", "Sc", "Sc", "As", "As", "As", "Sc", "Sc", "Sc", "As", "As", "As", "Sc", "Sc", "Sc", "As", "As", "As", "Sc", "Sc", "Sc", "As", "As", "As", "Sc", "Sc", "Sc"], "cartesian_positions_angstrom": [[-3.045, 5.721, -14.882], [-6.451, 3.698, -14.807], [-10.237, 1.579, -14.312], [-8.908, 3.797, -13.479], [-2.874, 1.192, -13.459], [-6.84, 0.259, -13.417], [-12.798, 2.56, -13.651], [-5.837, 2.439, -12.625], [-6.135, 5.408, -12.514], [-2.881, 5.112, -12.338], [-10.42, 4.105, -12.019], [-10.642, 6.118, -12.082], [-7.412, 3.685, -11.938], [-1.38, 3.804, -12.064], [-4.548, 3.983, -11.847], [-4.566, 0.064, -10.683], [-10.528, 0.105, -10.664], [-1.445, -0.009, -10.644], [-7.734, 0.147, -10.569], [-12.054, 2.335, -10.059], [-10.589, 3.446, -10.278], [-6.007, 2.307, -10.133], [-7.586, 3.323, -10.128], [-1.419, 3.322, -10.248], [-4.471, 3.347, -10.064], [-9.125, 2.382, -9.938], [-2.962, 2.329, -9.977], [-6.114, 0.391, -9.586], [-12.071, 0.424, -9.583], [-3.006, 0.43, -9.568], [-9.125, 0.495, -9.33], [-7.586, 4.658, -8.842], [-1.465, 4.628, -8.876], [-4.546, 4.673, -8.807], [-10.63, 4.637, -8.799], [-4.553, 0.62, -8.14], [-1.493, 0.602, -8.138], [-10.637, 0.608, -8.078], [-7.567, 0.62, -8.056], [-6.066, 4.876, -7.418], [-3.013, 4.852, -7.435], [-9.12, 4.823, -7.42], [-12.15, 4.795, -7.443], [-6.063, 2.937, -7.183], [-12.158, 2.899, -7.126], [-3.035, 2.928, -7.145], [-9.103, 2.914, -7.11], [-4.552, 1.941, -6.818], [-1.527, 1.92, -6.818], [-10.634, 1.949, -6.785], [-7.57, 1.963, -6.775], [-1.508, 5.179, -6.276], [-10.637, 5.179, -6.266], [-7.59, 5.18, -6.27], [-4.544, 5.206, -6.265], [-10.632, 1.488, -5.018], [-7.588, 1.492, -5.015], [-4.562, 1.5, -5.038], [-1.522, 1.492, -5.032], [-1.519, 4.751, -4.484], [-10.634, 4.751, -4.484], [-7.596, 4.751, -4.484], [-4.557, 4.751, -4.484], [-12.153, 3.757, -4.196], [-9.115, 3.757, -4.196], [-6.076, 3.757, -4.196], [-3.038, 3.757, -4.196], [-12.153, 1.848, -3.866], [-9.115, 1.848, -3.866], [-6.076, 1.848, -3.866], [-3.038, 1.848, -3.866], [-1.519, 6.085, -3.178], [-10.634, 6.085, -3.178], [-7.596, 6.085, -3.178], [-4.557, 6.085, -3.178], [-10.634, 2.013, -2.462], [-7.596, 2.013, -2.462], [-4.557, 2.013, -2.462], [-1.519, 2.013, -2.462], [-10.634, 0.123, -1.775], [-7.596, 0.123, -1.775], [-4.557, 0.123, -1.775], [-1.519, 0.123, -1.775], [-12.153, 4.341, -1.445], [-9.115, 4.341, -1.445], [-6.076, 4.341, -1.445], [-3.038, 4.341, -1.445], [-10.634, 3.348, -1.156], [-7.596, 3.348, -1.156], [-4.557, 3.348, -1.156], [-1.519, 3.348, -1.156], [-12.153, 0.476, -0.616], [-9.115, 0.476, -0.616], [-6.076, 0.476, -0.616], [-3.038, 0.476, -0.616], [-10.634, 2.88, 0.616], [-7.596, 2.88, 0.616], [-4.557, 2.88, 0.616], [-1.519, 2.88, 0.616], [-12.153, 0.008, 1.156], [-9.115, 0.008, 1.156], [-6.076, 0.008, 1.156], [-3.038, 0.008, 1.156], [-12.153, 5.143, 1.445], [-9.115, 5.143, 1.445], [-6.076, 5.143, 1.445], [-3.038, 5.143, 1.445], [-12.153, 3.233, 1.775], [-9.115, 3.233, 1.775], [-6.076, 3.233, 1.775], [-3.038, 3.233, 1.775], [-12.153, 1.343, 2.462], [-9.115, 1.343, 2.462], [-6.076, 1.343, 2.462], [-3.038, 1.343, 2.462], [-10.634, 3.399, 3.178], [-7.596, 3.399, 3.178], [-4.557, 3.399, 3.178], [-1.519, 3.399, 3.178], [-10.634, 1.509, 3.866], [-7.596, 1.509, 3.866], [-4.557, 1.509, 3.866], [-1.519, 1.509, 3.866], [-12.153, 5.727, 4.196], [-9.115, 5.727, 4.196], [-6.076, 5.727, 4.196], [-3.038, 5.727, 4.196], [-10.634, 4.734, 4.484], [-7.596, 4.734, 4.484], [-4.557, 4.734, 4.484], [-1.519, 4.734, 4.484], [-12.158, 1.845, 5.027], [-9.124, 1.846, 5.016], [-6.073, 1.874, 5.013], [-3.023, 1.862, 5.033], [-10.629, 4.311, 6.259], [-7.591, 4.273, 6.251], [-4.561, 4.248, 6.248], [-1.516, 4.315, 6.291], [-9.124, 1.351, 6.78], [-6.059, 1.4, 6.781], [-3.011, 1.433, 6.823], [-12.166, 1.39, 6.803], [-7.576, 0.415, 7.048], [-4.532, 0.429, 7.068], [-10.655, 0.409, 7.171], [-1.521, 0.398, 7.191], [-3.047, 4.585, 7.425], [-6.094, 4.647, 7.4], [-9.101, 4.66, 7.432], [-12.134, 4.618, 7.457], [-9.106, 2.727, 8.021], [-12.128, 2.732, 8.068], [-3.008, 2.746, 8.146], [-6.088, 2.716, 8.111], [-4.582, 4.776, 8.756], [-10.634, 4.822, 8.808], [-7.549, 4.824, 8.8], [-1.488, 4.795, 9.006], [-10.596, 2.926, 9.352], [-4.631, 2.903, 9.517], [-7.604, 2.807, 9.417], [-1.533, 2.966, 9.806], [-4.583, 1.011, 9.827], [-7.631, 0.917, 9.81], [-4.618, 6.111, 9.995], [-10.417, 0.978, 10.11], [-1.535, 0.988, 10.123], [-12.028, 0.084, 10.197], [-7.604, 6.155, 10.173], [-10.498, 5.889, 10.43], [-9.074, 3.376, 10.495], [-3.222, 3.226, 10.741], [-11.982, 2.98, 10.658], [-6.164, 3.245, 10.798], [-4.577, 5.527, 11.729], [-7.707, 5.84, 11.99], [-11.938, 0.18, 12.097], [-10.626, 2.104, 12.112], [-7.814, 3.742, 12.102], [-4.261, 3.722, 12.474], [-8.594, 1.836, 12.409], [-1.7, 0.657, 12.502], [-10.504, 4.762, 12.732], [-1.797, 2.973, 13.39], [-7.412, 0.722, 13.404], [-12.862, 5.264, 13.902], [-6.583, 3.344, 14.466], [-3.353, 5.493, 14.747], [-10.467, 1.472, 14.8], [-9.407, 3.788, 15.446], [-0.921, 1.815, 15.639], [-5.84, 5.748, 15.663], [-3.561, 2.066, 16.411], [-7.004, 0.051, 16.237], [-12.056, 4.223, 16.344], [-6.098, 2.427, 17.109], [-9.696, 0.47, 17.134], [-2.63, 4.476, 17.181], [-0.199, 0.79, 18.03], [-5.323, 4.848, 18.044], [-8.801, 2.916, 17.933], [-2.871, 1.15, 18.84], [-7.939, 5.306, 18.833], [-11.52, 3.237, 18.776], [-10.542, 5.712, 19.822], [-1.985, 3.512, 19.595], [-5.551, 1.457, 19.84], [-13.276, 5.838, 20.354], [-4.603, 3.901, 20.399], [-8.144, 2.085, 20.306]]}}], "notes_on_the_results": {"notes": ["in cells 1 and 2 one or more of the contact's atoms have at least four O neighbours, as in their oxide, which the mixed layer's thickness can miss; the barrier is that of this reacted interface", "in cells 1 and 2 the two interfaces together hold much more O than the semiconductor's formula gives, as the search could add and remove atoms; a real contact with less O to draw on could have another barrier", "at electron barriers under 0.31 eV the Fermi level is inside r²SCAN's own conduction band, whose electrons may hold the barrier up", "a negative interface energy may mean that the two crystals gain by reacting, or may come from where a free chemical potential was put in its range. The barrier is that of the arrangements found, and another search could give a different one", "the search could add or remove atoms at the chemical potentials given, as if from a reservoir, and the interface energy includes what that gained; had the two crystals been their only source, with pure elements left over, the same cells would give 0.86 J/m², or less if those elements reacted in turn", "the valence edge is the highest level on the k-mesh, without spin–orbit coupling, so the gap and the hole barrier may be a little over this method's converged values"]}, "run_times": ["structure search with the learned potential PET-MAD, 3 runs (211 to 214 atoms): 990 to 2,127 s each on 16 vCPUs (AMD EPYC).", "r²SCAN relaxation, 2 runs (211 to 214 atoms): 235 to 415 s each on 16 vCPUs (AMD EPYC).", "r²SCAN single point (214 atoms): 492 s on 16 vCPUs (AMD EPYC).", "r²SCAN single point (211 atoms): 161 s on 16 vCPUs (AMD EPYC)."]}